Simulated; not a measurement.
{"formula": "LiTaO3", "space_group": "R3c", "property": "a dopant's or impurity's charge states, levels and formation energy", "of": {"defect": "Ru on Li's site"}, "series": ["Guests on Li's site in LiTaO3 (R3c)", "Ru on Li's site in different crystals"], "results": {"r²SCAN": {"method": {"name": "r²SCAN supercell at one k-point, searched from several starting structures in PBEsol, corrected for its size, and set against HSE06's band edges, with the energies of the states that are stable or nearly so from a larger supercell of 190 atoms", "program": "VASP 6.6.1 for the supercells and the alignment of the band edges, and our DFT code for the host's permittivities, gap in HSE06 and competing phases, with our own scripts for the search, the relaxations and the size correction", "known_error": "As it's run here, against 33 measured levels of 4d and 5d metals on a site (21 in Si or Ge), this method was 0.18 eV off on average, or 14% of the gap (35% at worst), and mostly too high, where guessing mid-gap is 26% off. Any that it didn't find in the gap (5) count as at its edge. That passed our mark. The tests of the method as it's run here weren't blind: the calculation, and our rules for which values count, were refined after results on those cases had been seen, though nothing was fitted to them. Formation energies were checked only for 8 interstitial 3d metals in Si, and were 0.43 eV (16%) from measured ones on average, and mostly too low.", "formation_energies": "They are VASP's, all lowered by 0.14 eV, which is our DFT code's difference from it on single points at a charge of +2, each with its own elements. That is because VASP's PAW files here are lighter. At a charge of +5 the shifted energy still lies about 0.13 eV above our DFT code's."}, "values": {"host_band_gap_in_HSE06_eV": 5.44, "stable_charges": null, "transition_levels": [{"charges": "+5/+4", "above_valence_band_eV": null, "below_conduction_band_eV": null}, {"charges": "+4/+3", "below_conduction_band_eV": 3.36}, {"charges": "+3/+2", "above_valence_band_eV": 2.59, "below_conduction_band_eV": 2.85}, {"charges": "+2/+1", "above_valence_band_eV": 2.99, "below_conduction_band_eV": 2.45}, {"charges": "+1/0", "rests_on": "the carrier's orbital in the distorted cell without it, which avoids self-interaction", "above_valence_band_eV": 4.57, "below_conduction_band_eV": 0.87, "kind": "electron localised at the defect"}, {"charges": "0/-1", "above_valence_band_eV": null, "below_conduction_band_eV": null}], "formation_energy_with_fermi_level_at_valence_band_top_eV": {"+5": null, "+4": -9.68, "+3": -7.59, "+2": -5.01, "+1": -2.02, "0": 2.55, "-1": 7.33}, "formation_energy_with_fermi_level_in_mid_gap_eV": 0.43, "growth_for_these_energies": {"favours_the_defect": "most", "chemical_potentials_from_elements_at_0_K_eV": {"Ru": 0.0, "Li": -2.96}, "in_equilibrium_with": ["elemental Ru", "solid RuO₂ from the Materials Project", "solid LiTa₃O₈ from the Materials Project"]}, "unpaired_electrons": {"+5": 2, "+4": 3, "+3": 2, "+2": 1, "+1": 0, "0": 1, "-1": 0}}, "bader_charges": {"method": "Bader's partition of r²SCAN's density in our DFT code, on VASP's structures and spins, in units of e. They are usually much smaller than formal charges.", "by_the_cell's_charge": {"+5": {"guest": 2.26, "atom_that_it_replaces": 0.91, "nearest_neighbours": [{"element": "O", "count": 6, "mean_charge": -1.1, "in_the_perfect_crystal": -1.32}]}, "+4": {"guest": 2.14, "atom_that_it_replaces": 0.91, "nearest_neighbours": [{"element": "O", "count": 6, "mean_charge": -1.17, "in_the_perfect_crystal": -1.32}]}, "+3": {"guest": 1.88, "atom_that_it_replaces": 0.91, "nearest_neighbours": [{"element": "O", "count": 6, "mean_charge": -1.22, "in_the_perfect_crystal": -1.32}]}, "+2": {"guest": 1.54, "atom_that_it_replaces": 0.91, "nearest_neighbours": [{"element": "O", "count": 6, "mean_charge": -1.25, "in_the_perfect_crystal": -1.32}]}, "+1": {"guest": 1.18, "atom_that_it_replaces": 0.91, "nearest_neighbours": [{"element": "O", "count": 6, "mean_charge": -1.26, "in_the_perfect_crystal": -1.32}]}, "−1": {"guest": 0.54, "atom_that_it_replaces": 0.91, "nearest_neighbours": [{"element": "O", "count": 5, "mean_charge": -1.27, "in_the_perfect_crystal": -1.32}]}}}, "second_code": {"method": "Our DFT code repeated the stable states in r²SCAN as single points on VASP's structures and spins, with its own PAW files and its own energies of the elements. It then searched each for a lower electronic state, with the spin free and the atoms held. The structures, the band edges, any change in a larger supercell and any hydrogen-like estimate are taken from the first calculation, so those aren't checked. For a localised carrier only the closed shell at its structure was repeated, since its energy is taken from that.", "levels_above_valence_band": {"(+4/+3)": {"dft_eV": 2.11, "difference_as_percent_of_the_gap": 0.6}, "(+3/+2)": {"VASP_eV": 2.59, "dft_eV": 2.63, "difference_as_percent_of_the_gap": 0.8}, "(+2/+1)": {"VASP_eV": 2.99, "dft_eV": 3.05, "difference_as_percent_of_the_gap": 1.1}, "(+1/0)": {"VASP_eV": 4.57, "dft_eV": 4.59, "difference_as_percent_of_the_gap": 0.4}}, "formation_energy_from_the_elements_in_mid_gap": {"VASP_eV": 3.53, "dft_eV": 3.39, "difference_as_percent": -4.0}, "search_by_charge": {"+5": "It found no state more than 0.05 eV lower.", "+4": "It found no state more than 0.05 eV lower.", "+3": "It found no state more than 0.05 eV lower.", "+2": "It found no state more than 0.05 eV lower.", "+1": "It found no state more than 0.05 eV lower.", "−1": "It found no state more than 0.05 eV lower."}}, "g0w0": {"method": "Our DFT code ran G₀W₀ from r²SCAN, without spin–orbit coupling, on the host's own cell, with a k-mesh of 3×3×3, and on the defect's closed shells, with the supercell's 80 sites and one k-point. A closed shell's quasiparticle gives the level with the atoms held, and our own code corrects that for the cell's size, taking its charge as a point. VASP's energy of the relaxation that follows is added where an electron leaves, and subtracted where one arrives. A level that takes several electrons at once is the mean of its steps. These levels weren't converged in the cell's size or checked against measurements, and a d or f level can depend strongly on the functional from which G₀W₀ starts.", "host's_gap_eV": 5.8, "levels": {"(+2/+1)": {"r²SCAN's_level_as_percent_of_HSE06's_gap": 55, "G₀W₀'s_level_above_its_valence_band_eV": 3.17, "as_percent_of_its_gap": 55, "steps": [{"from_charge": 1, "to_charge": 2, "r²SCAN's_relaxation_energy_eV": 1.05, "change_in_a_larger_supercell_eV": 0.03}]}}}}, "HSE06": {"method": {"name": "HSE06 supercell at one k-point, with the atoms relaxed from where r²SCAN left them after a search in PBEsol, and also from where the other hybrid did, and corrected for its size, with r²SCAN's changes of energy in a larger supercell of 190 atoms", "program": "Our DFT code, after the semilocal runs in VASP 6.6.1, with our own scripts for the search, the relaxations and the size correction", "known_error": "As it's run here, against 33 measured levels of 4d and 5d metals on a site (21 in Si or Ge), this method was 0.12 eV off on average, or 10% of the gap (32% at worst), and mostly too high, where guessing mid-gap is 26% off. Any that it didn't find in the gap (6) count as at its edge. That passed our mark. The tests of the method as it's run here weren't blind: the calculation, and our rules for which values count, were refined after results on those cases had been seen, though nothing was fitted to them."}, "values": {"host_band_gap_eV": 5.43, "stable_charges": null, "transition_levels": [{"charges": "+5/+4", "above_valence_band_eV": null, "below_conduction_band_eV": null}, {"charges": "+4/+3", "above_valence_band_eV": 1.8, "below_conduction_band_eV": 3.63}, {"charges": "+3/+2", "above_valence_band_eV": 2.48, "below_conduction_band_eV": 2.95}, {"charges": "+2/+1", "above_valence_band_eV": 3.05, "below_conduction_band_eV": 2.38}, {"charges": "+1/-1", "above_valence_band_eV": 4.83, "below_conduction_band_eV": 0.6}], "capture_of_a_carrier": {"charge_before": 3, "captures": "electron", "zero_phonon_line_eV": 2.95, "relaxation_energy_eV": 0.98, "mean_phonon_energy_meV": 76, "huang_rhys_factor": 12.8, "classical_barrier_to_nonradiative_capture_eV": 0.98, "emission_peak_if_radiative_eV": 1.97, "emission_width_at_300_K_eV": 0.68}}}, "DD-RSH-CAM": {"method": {"name": "DD-RSH-CAM supercell at one k-point, with the atoms relaxed from where r²SCAN left them after a search in PBEsol, and also from where the other hybrid did, and corrected for its size, with r²SCAN's changes of energy in a larger supercell of 190 atoms", "program": "Our DFT code, after the semilocal runs in VASP 6.6.1, with our own scripts for the search, the relaxations and the size correction", "known_error": "As it's run here, against 31 measured levels of 4d and 5d metals on a site (21 in Si or Ge), this method was 0.17 eV off on average, or 13% of the gap (32% at worst), and mostly too high, where guessing mid-gap is 25% off. Any that it didn't find in the gap (6) count as at its edge. That passed our mark. It gave no value for 2 more. The tests of the method as it's run here weren't blind: the calculation, and our rules for which values count, were refined after results on those cases had been seen, though nothing was fitted to them."}, "values": {"host_band_gap_eV": 6.54, "stable_charges": null, "transition_levels": [{"charges": "+5/+4", "above_valence_band_eV": null, "below_conduction_band_eV": null}, {"charges": "+4/+3", "above_valence_band_eV": 2.4, "below_conduction_band_eV": 4.14}, {"charges": "+3/+2", "above_valence_band_eV": 3.19, "below_conduction_band_eV": 3.36}, {"charges": "+2/+1", "above_valence_band_eV": 3.85, "below_conduction_band_eV": 2.69}, {"charges": "+1/0", "above_valence_band_eV": 5.71, "below_conduction_band_eV": 0.83}, {"charges": "0/-1", "above_valence_band_eV": 5.78, "below_conduction_band_eV": 0.76}], "capture_of_a_carrier": {"charge_before": 3, "captures": "electron", "zero_phonon_line_eV": 3.36, "relaxation_energy_eV": 1.06, "mean_phonon_energy_meV": 79, "huang_rhys_factor": 13.3, "classical_barrier_to_nonradiative_capture_eV": 1.25, "emission_peak_if_radiative_eV": 2.3, "emission_width_at_300_K_eV": 0.71}}}}, "formation_energy_from_the_elements_in_mid_gap": {"about": "The guest comes from its element at 0 K, and any atom that it replaces returns to its own, so no compound limits their chemical potentials. The Fermi level is in the middle of HSE06's gap, and each method has its own lowest charge there. The elements have r²SCAN's structures and magnetic orders in each method, but for weak moments and moves worth under 0.05 eV, and any change that r²SCAN found in a larger supercell is added in each. Unless it's noted otherwise, the r²SCAN and rev-vdW-DF2 values are VASP's, shifted by our DFT code's difference from it on single points in r²SCAN. The HSE06 value comes from the same code and supercells as its levels, with no dispersion forces. The rev-vdW-DF2 value comes from single points in VASP on r²SCAN's structures and spins, at each charge within 0.5 eV of the lowest in r²SCAN. HSE06's and rev-vdW-DF2's formation energies haven't been checked against measurements.", "r²SCAN": {"program": "VASP, shifted towards our DFT code", "charge": 2, "energy_eV": 3.39}, "HSE06": {"no_value": "It isn't settled in this method."}, "rev-vdW-DF2": {"program": "VASP, shifted towards our DFT code", "charge": 2, "energy_eV": 3.72}, "agreement": {"on_the_sign": "they agree", "spread_eV": 0.33, "spread_as_percent_of_the_mean_size": 9}}, "explaining_quantities": {"about": "These are for the first supercell, and the charges that came out stable, except those whose energy is only an estimate. Each functional relaxes from the last one's structure, and stops once it's predicted to gain under 8 meV more (16 in r²SCAN, after its first step), so distances may be a few hundredths of an Å off its own minimum, or still the last one's. One k-point can split bonds that should be equal, by as much as 6% for a soft centre in a narrow gap, and so a splitting of that size doesn't show a real distortion. A guest's move off its site may be false too. Orbitals are Kohn–Sham ones at the supercell's one k-point, which misses the band edges, and count from that functional's own valence-band top with no correction for the cell's charge, so they aren't transition levels. The nearest atoms needn't all be bonded.", "host_band_edges_on_r²SCAN's_structure_with_the_mean_potentials_aligned": {"r²SCAN": {"valence_band_top_eV": 0.0, "conduction_band_bottom_eV": 4.33}, "HSE06": {"valence_band_top_eV": -0.72, "conduction_band_bottom_eV": 4.71}}, "host_static_permittivity_in_r²SCAN_principal_values": [34.2, 39.5, 39.5], "r²SCAN": {"moments_and_shares": "within VASP's atomic spheres", "nearest_atoms_of_the_replaced_atom_Å": {"O": [2.03, 2.03, 2.03, 2.27, 2.28, 2.28]}, "by_charge": {"+5": {"is_settled": false, "nearest_atoms_Å": {"O": [1.84, 1.85, 1.94, 1.96, 2.0, 2.02]}, "guest_off_its_site_Å": 0.22, "largest_move_of_a_host_atom_Å": 0.29, "the_cell's_moment_μB": 2, "moment_on_the_guest_μB": 1.41, "highest_filled_orbital": {"eV": 0.07, "percent_on_the_guest": 31}, "lowest_empty_orbital": {"eV": 0.46, "percent_on_the_guest": 45}}, "+4": {"is_settled": false, "nearest_atoms_Å": {"O": [1.94, 1.94, 1.94, 2.0, 2.0, 2.01]}, "guest_off_its_site_Å": 0.23, "largest_move_of_a_host_atom_Å": 0.2, "the_cell's_moment_μB": 3, "highest_filled_orbital": {"eV": 0.12, "percent_on_the_guest": 34}, "lowest_empty_orbital": {"eV": 1.83, "percent_on_the_guest": 70}}, "+3": {"is_settled": false, "nearest_atoms_Å": {"O": [1.97, 2.0, 2.01, 2.03, 2.04, 2.04]}, "guest_off_its_site_Å": 0.27, "largest_move_of_a_host_atom_Å": 0.16, "the_cell's_moment_μB": 2, "moment_on_the_guest_μB": 1.57, "highest_filled_orbital": {"eV": 1.52, "percent_on_the_guest": 70}, "lowest_empty_orbital": {"eV": 2.2, "percent_on_the_guest": 77}}, "+2": {"is_settled": false, "nearest_atoms_Å": {"O": [2.04, 2.04, 2.05, 2.07, 2.12]}, "guest_off_its_site_Å": 0.31, "largest_move_of_a_host_atom_Å": 0.11, "the_cell's_moment_μB": 1, "moment_on_the_guest_μB": 0.86, "highest_filled_orbital": {"eV": 1.87, "percent_on_the_guest": 77}, "lowest_empty_orbital": {"eV": 2.62, "percent_on_the_guest": 79}}, "+1": {"is_settled": false, "nearest_atoms_Å": {"O": [2.1, 2.11, 2.11, 2.13, 2.13, 2.13]}, "guest_off_its_site_Å": 0.39, "largest_move_of_a_host_atom_Å": 0.14, "the_cell's_moment_μB": 0, "highest_filled_orbital": {"eV": 1.97, "percent_on_the_guest": 78}, "lowest_empty_orbital": {"eV": 4.28, "percent_on_the_guest": 17}}, "0": {"is_settled": false, "nearest_atoms_Å": {"O": [2.13, 2.14, 2.14, 2.17, 2.34, 2.37]}, "guest_off_its_site_Å": 0.39, "largest_move_of_a_host_atom_Å": 0.39, "percent_of_the_trapped_carrier_on_the_guest": 70}, "-1": {"is_settled": false, "nearest_atoms_Å": {"O": [2.11, 2.13, 2.14, 2.44], "Ta": [2.56]}, "guest_off_its_site_Å": 0.41, "largest_move_of_a_host_atom_Å": 0.93, "the_cell's_moment_μB": 0, "highest_filled_orbital": {"eV": 2.65, "percent_on_the_guest": 61}, "lowest_empty_orbital": {"eV": 4.35, "percent_on_the_guest": 4}}}}, "HSE06": {"moments_and_shares": "Hirshfeld's and Voronoi's, in our DFT code", "nearest_atoms_of_the_replaced_atom_Å": {"O": [2.04, 2.04, 2.05, 2.28, 2.28, 2.29]}, "by_charge": {"+5": {"is_settled": false, "nearest_atoms_Å": {"O": [1.8, 1.82, 1.92, 1.95, 1.99, 2.02]}, "guest_off_its_site_Å": 0.23, "largest_move_of_a_host_atom_Å": 0.33, "the_cell's_moment_μB": 2, "moment_on_the_guest_μB": 1.32, "highest_filled_orbital": {"eV": -0.04, "percent_on_the_guest": 16}, "lowest_empty_orbital": {"eV": 1.65, "percent_on_the_guest": 42}}, "+4": {"is_settled": false, "nearest_atoms_Å": {"O": [1.91, 1.92, 1.92, 1.97, 1.98, 1.98]}, "guest_off_its_site_Å": 0.26, "largest_move_of_a_host_atom_Å": 0.24, "the_cell's_moment_μB": 3, "moment_on_the_guest_μB": 2.04, "highest_filled_orbital": {"eV": 0.01, "percent_on_the_guest": 20}, "lowest_empty_orbital": {"eV": 3.04, "percent_on_the_guest": 61}}, "+3": {"is_settled": false, "nearest_atoms_Å": {"O": [1.94, 1.96, 1.99, 2.02, 2.02, 2.05]}, "guest_off_its_site_Å": 0.28, "largest_move_of_a_host_atom_Å": 0.2, "the_cell's_moment_μB": 2, "moment_on_the_guest_μB": 1.51, "highest_filled_orbital": {"eV": 1.2, "percent_on_the_guest": 59}, "lowest_empty_orbital": {"eV": 3.61, "percent_on_the_guest": 64}}, "+2": {"is_settled": false, "nearest_atoms_Å": {"O": [2.0, 2.03, 2.04, 2.06, 2.06, 2.12]}, "guest_off_its_site_Å": 0.33, "largest_move_of_a_host_atom_Å": 0.13, "the_cell's_moment_μB": 1, "moment_on_the_guest_μB": 0.82, "highest_filled_orbital": {"eV": 1.73, "percent_on_the_guest": 66}, "lowest_empty_orbital": {"eV": 4.18, "percent_on_the_guest": 68}}, "+1": {"is_settled": false, "nearest_atoms_Å": {"O": [2.13, 2.13, 2.13]}, "guest_off_its_site_Å": 0.4, "largest_move_of_a_host_atom_Å": 0.12, "the_cell's_moment_μB": 0, "highest_filled_orbital": {"eV": 2.03, "percent_on_the_guest": 69}, "lowest_empty_orbital": {"eV": 5.48, "percent_on_the_guest": 5}}, "-1": {"is_settled": false, "nearest_atoms_Å": {"O": [2.1, 2.12, 2.16, 2.44], "Ta": [2.56]}, "guest_off_its_site_Å": 0.4, "largest_move_of_a_host_atom_Å": 0.92, "the_cell's_moment_μB": 0, "highest_filled_orbital": {"eV": 2.93, "percent_on_the_guest": 54}, "lowest_empty_orbital": {"eV": 5.49, "percent_on_the_guest": 2}}}}, "DD-RSH-CAM": {"moments_and_shares": "Hirshfeld's and Voronoi's, in our DFT code", "nearest_atoms_of_the_replaced_atom_Å": {"O": [2.06, 2.06, 2.06, 2.28, 2.29, 2.3]}, "by_charge": {"+5": {"is_settled": false, "nearest_atoms_Å": {"O": [1.86, 1.89, 1.89, 1.95, 1.95, 1.97]}, "guest_off_its_site_Å": 0.34, "largest_move_of_a_host_atom_Å": 0.31, "the_cell's_moment_μB": 2, "highest_filled_orbital": {"eV": -0.07, "percent_on_the_guest": 1}, "lowest_empty_orbital": {"eV": 3.49, "percent_on_the_guest": 6}}, "+4": {"is_settled": false, "nearest_atoms_Å": {"O": [1.91, 1.91, 1.91, 1.96, 1.96, 1.96]}, "guest_off_its_site_Å": 0.27, "largest_move_of_a_host_atom_Å": 0.26, "the_cell's_moment_μB": 3, "moment_on_the_guest_μB": 2.18, "highest_filled_orbital": {"eV": -0.05, "percent_on_the_guest": 0}, "lowest_empty_orbital": {"eV": 4.45, "percent_on_the_guest": 61}}, "+3": {"is_settled": false, "nearest_atoms_Å": {"O": [1.93, 1.95, 1.97, 2.01, 2.02, 2.06]}, "guest_off_its_site_Å": 0.29, "largest_move_of_a_host_atom_Å": 0.21, "the_cell's_moment_μB": 2, "moment_on_the_guest_μB": 1.6, "highest_filled_orbital": {"eV": 1.07, "percent_on_the_guest": 56}, "lowest_empty_orbital": {"eV": 5.09, "percent_on_the_guest": 63}}, "+2": {"is_settled": false, "nearest_atoms_Å": {"O": [2.0, 2.02, 2.05, 2.05, 2.07, 2.13]}, "guest_off_its_site_Å": 0.33, "largest_move_of_a_host_atom_Å": 0.13, "the_cell's_moment_μB": 1, "moment_on_the_guest_μB": 0.86, "highest_filled_orbital": {"eV": 1.66, "percent_on_the_guest": 62}, "lowest_empty_orbital": {"eV": 5.73, "percent_on_the_guest": 66}}, "+1": {"is_settled": false, "nearest_atoms_Å": {"O": [2.15, 2.15, 2.15]}, "guest_off_its_site_Å": 0.38, "largest_move_of_a_host_atom_Å": 0.1, "the_cell's_moment_μB": 0, "highest_filled_orbital": {"eV": 2.04, "percent_on_the_guest": 67}, "lowest_empty_orbital": {"eV": 6.64, "percent_on_the_guest": 3}}, "0": {"is_settled": false, "nearest_atoms_Å": {"O": [2.11, 2.12, 2.17, 2.18, 2.32, 2.43]}, "guest_off_its_site_Å": 0.42, "largest_move_of_a_host_atom_Å": 0.34, "the_cell's_moment_μB": 1, "moment_on_the_guest_μB": 0.86, "highest_filled_orbital": {"eV": 3.4, "percent_on_the_guest": 62}, "lowest_empty_orbital": {"eV": 6.69, "percent_on_the_guest": 1}}, "-1": {"is_settled": false, "nearest_atoms_Å": {"O": [2.11, 2.18, 2.45], "Ta": [2.55]}, "guest_off_its_site_Å": 0.41, "largest_move_of_a_host_atom_Å": 0.92, "the_cell's_moment_μB": 0, "highest_filled_orbital": {"eV": 3.26, "percent_on_the_guest": 53}, "lowest_empty_orbital": {"eV": 6.63, "percent_on_the_guest": 1}}}}}, "structure": {"host": {"relaxed_in": "r²SCAN", "relaxed_by": "our DFT code", "cell": {"a": 5.137, "c": 13.801}, "sites": [["Li", "6a", 0, 0, 0], ["Ta", "6a", 0, 0, 0.2171], ["O", "18b", 0.0471, 0.3436, 0.286]], "starting_structure": "a measured one from the Crystallography Open Database"}, "defect_in_r²SCAN": {"supercell_vectors_Å": [[5.137, -8.898, 0.0], [-5.137, -8.898, 0.0], [-5.137, -2.966, -9.201]], "the_16_nearest_atoms_from_the_guest_by_charge_Å": {"+5, not settled": [["O", -0.85, -1.4, -0.82], ["O", 1.65, 0.06, -0.84], ["O", -0.86, 1.52, -0.85], ["O", -1.44, 0.21, 1.31], ["O", 0.62, -1.35, 1.34], ["O", 0.89, 1.23, 1.33], ["Ta", 0.03, 0.04, 2.95], ["Ta", 0.01, -3.12, 0.45], ["Ta", -2.69, 1.64, 0.42], ["Ta", 2.72, 1.6, 0.45], ["O", 1.51, -2.74, -0.88], ["O", -3.15, 0.1, -0.86], ["O", 1.67, 2.76, -0.86], ["O", 1.03, -1.28, -3.18], ["Li", 2.63, -1.46, 2.0], ["Li", -2.6, -1.48, 2.03]], "+4, not settled": [["O", 1.74, 0.01, -0.86], ["O", -0.87, 1.5, -0.85], ["O", -0.87, -1.51, -0.85], ["O", 0.62, -1.37, 1.32], ["O", 0.88, 1.22, 1.32], ["O", -1.5, 0.15, 1.32], ["Ta", 0.0, 0.0, 2.92], ["Ta", 2.71, 1.54, 0.43], ["Ta", -0.03, -3.12, 0.43], ["Ta", -2.69, 1.58, 0.43], ["O", -3.18, 0.09, -0.89], ["O", 1.53, -2.8, -0.89], ["O", 1.66, 2.73, -0.89], ["Ta", 0.07, 3.04, -1.92], ["Ta", -2.67, -1.46, -1.92], ["Ta", 2.6, -1.59, -1.92]], "+3, not settled": [["O", -0.89, 1.53, -0.88], ["O", 0.63, -1.4, 1.27], ["O", 0.9, 1.24, 1.31], ["O", 1.81, -0.01, -0.91], ["O", -0.89, -1.6, -0.9], ["O", -1.55, 0.13, 1.32], ["Ta", -0.01, -0.01, 2.84], ["Ta", 2.7, 1.5, 0.38], ["Ta", -2.68, 1.54, 0.4], ["Ta", -0.03, -3.13, 0.37], ["O", 1.67, 2.71, -0.94], ["O", -3.19, 0.07, -0.94], ["O", 1.54, -2.84, -0.94], ["Ta", 0.06, 3.0, -1.93], ["Ta", -2.62, -1.49, -1.92], ["Ta", 2.58, -1.57, -1.93]], "+2, not settled": [["O", 0.91, 1.26, 1.31], ["O", -0.92, 1.55, -0.96], ["O", 0.7, -1.44, 1.28], ["O", -0.88, -1.62, -0.93], ["O", -1.59, 0.09, 1.35], ["O", 1.89, -0.01, -0.97], ["Ta", 0.0, -0.05, 2.78], ["Ta", -2.61, 1.49, 0.36], ["Ta", 2.66, 1.46, 0.33], ["Ta", 0.01, -3.1, 0.35], ["O", -3.18, 0.04, -0.99], ["O", 1.68, 2.71, -0.98], ["O", 1.56, -2.85, -0.99], ["Ta", 0.06, 2.97, -1.97], ["Ta", -2.58, -1.51, -1.95], ["Li", 0.01, 2.98, 1.99]], "+1, not settled": [["O", 0.76, -1.45, 1.32], ["O", 0.86, 1.39, 1.33], ["O", -1.64, 0.07, 1.33], ["O", -0.93, -1.62, -1.03], ["O", 1.86, 0.02, -1.04], ["O", -0.96, 1.61, -1.03], ["Ta", -0.01, 0.0, 2.71], ["Ta", 2.53, 1.47, 0.29], ["Ta", -0.01, -2.95, 0.29], ["Ta", -2.57, 1.47, 0.29], ["O", 1.64, 2.75, -1.05], ["O", 1.54, -2.81, -1.06], ["O", -3.21, 0.06, -1.06], ["Li", 2.64, -1.5, 1.95], ["Li", -2.63, -1.54, 1.94], ["Li", -0.03, 3.04, 1.95]], "0, not settled": [["O", 1.85, 0.01, -1.05], ["O", 0.73, -1.49, 1.35], ["O", -1.69, 0.05, 1.32], ["O", -1.04, 1.6, -1.04], ["O", 0.9, 1.5, 1.55], ["O", -1.03, -1.82, -1.11], ["Ta", -0.05, 0.01, 2.68], ["Ta", 2.4, 1.42, 0.33], ["Ta", -0.06, -2.93, 0.29], ["Ta", -2.63, 1.44, 0.29], ["O", 1.58, 2.74, -1.02], ["O", 1.51, -2.84, -1.04], ["O", -3.27, 0.01, -1.04], ["Li", 2.58, -1.54, 1.96], ["Ta", -0.05, 2.97, -2.02], ["Ta", 2.52, -1.56, -2.04]], "-1, not settled": [["O", -0.92, 1.58, -1.01], ["O", 0.89, 1.4, 1.31], ["O", 0.86, -1.44, 1.31], ["O", -0.89, -1.62, -1.07], ["O", 2.13, 0.05, -1.2], ["Ta", -0.11, -0.02, 2.56], ["Ta", -2.41, 1.32, 0.39], ["O", -2.04, 0.34, 2.01], ["Ta", 0.03, -2.87, 0.24], ["Ta", 2.52, 1.41, 0.22], ["O", -3.15, 0.0, -0.98], ["O", 1.67, 2.75, -1.07], ["O", 1.6, -2.8, -1.08], ["Ta", 0.03, 2.97, -2.05], ["Li", 0.01, 3.06, 1.94], ["Li", 2.67, -1.51, 1.97]]}}}, "notes": {"on all the methods": ["Charges from +5 to −1 were calculated, in a supercell of 80 atoms whose images lie 10.3 Å apart. There, at one mean-value k-point, away from Γ, VASP relaxed 134 defect structures with PBEsol, and then, with r²SCAN, the best at each charge that the defect held. A relaxation stops, often at its first step in the second functional, once it is predicted to gain under 4 meV more in the first or 8 meV in the second (16 after its first step), and that gain is counted. One that runs out of steps may have up to 50 meV left. The size correction (after Kumagai and Oba) uses a static permittivity of 34 to 39 by axis. Of the structures in PBEsol, 68 began from random distortions, at charges of +5, +4, +3, +2, +1, 0 and −1, and one of these came to no usable end. Where PBEsol left other forms near the best there, the lowest few were relaxed in r²SCAN too. Last, seven in PBEsol began from the best structure of a nearby charge. That stage found no clearly lower state that is counted. Since the first supercell's size can decide between close structures, two more of them, at charges of +5 and −1, were relaxed in r²SCAN in a larger one too. For the charge +5 such a structure lies 0.41 eV (8% of HSE06's gap) below the earlier choice there, and 0.06 eV above it in the first supercell. It takes that one's place in both cells. A structure that was replaced didn't go on to the hybrids, in which it could be the lower.", "Only the nearest neighbours are listed, so longer bonds may be left out.", "Every value leaves out spin–orbit coupling, which in r²SCAN narrows the host's gap by 0.12 eV (3%).", "The host was relaxed with its symmetry kept. On a coarser k-mesh that both codes took, VASP's gap with the supercell's PAW files differs from our DFT code's in HSE06 by −0.098 eV (−1.8%), and in DD-RSH-CAM by −0.198 eV (−3.0%). The conduction-band bottom is set by our DFT code's gap, so depths below it from VASP's cells would change by as much against VASP's own.", "DD-RSH-CAM's share of exact exchange comes from the electronic permittivity in r²SCAN, and wasn't made self-consistent. Fitted to the screening in the random-phase approximation on r²SCAN's bands, its inverse range is 1.42 Å⁻¹.", "The search can still miss a lower structure. In 91 settled defects of a random sample, twelve further random starting structures at each charge that they held lowered the least energy at some Fermi level by over 0.1 eV in 11, in r²SCAN's first supercell. The median of those falls was 0.4 eV (17% of the gap), and the largest 1.9 eV. Counting unstable charges too, 27 of 424 states fell by over 0.1 eV. This record's values include no such further random structures.", "To scale any error here, 0.1 eV is 1.8% of this crystal's gap in HSE06. The tests and other runs of ours that the methods' notes cite mostly used earlier builds of the programs."], "on r²SCAN": ["Aligned by the mean electrostatic potential, HSE06's valence-band top lies 0.72 eV below r²SCAN's, and its conduction-band bottom 0.38 eV above r²SCAN's, whose gap is 4.33 eV with the supercell's settings. Unless it is said below, a deep level stays put while those edges move, so its depth changes by that edge's shift.", "With r²SCAN, VASP also relaxed the states that are stable or nearly so in a larger supercell, of 190 atoms whose images lie 13.7 Å apart, and corrected them likewise. That changed their energies by +0.10 eV at +5, +0.01 eV at +4, −0.05 eV at +3, −0.04 eV at +2, −0.01 eV at +1, −0.01 eV at 0, −0.02 eV at 0 with the electron trapped and +0.01 eV at −1. The results include those changes, while the structures and the relaxation that follows a capture are the first cell's. Any other charge takes the change of the nearest one that was repeated without a trapped carrier, or of that one's earlier structure where the larger cell chose another. Counting from the valence-band top, and with the structures that the larger cell chose, the first cell alone gave (+5/+4) at 0.66 eV; (+4/+3) at 2.14 eV; (+3/+2) at 2.58 eV; (+2/+1) at 2.96 eV; (+1/0) at 4.59 eV; (0/−1) at 4.75 eV. Not all of that is settled.", "At the level (+1/0) the electron is localised on a single Ru (one with 6 O neighbours). Its energy is taken from the orbital that it fills, in the distorted cell with that orbital empty, since r²SCAN would spread it out, and moves with the conduction-band bottom from r²SCAN to HSE06. The level (0/−1) isn't settled, since if the localised electron comes out too deep, it comes out too near the conduction band. The crossing (+1/−1) doesn't depend on that, and lies 4.67 eV above the valence-band top.", "At a charge of +1, it has 6 O at 2.10 to 2.13 Å, where Li had 6 O at 2.04 to 2.28 Å, and lies 0.4 Å off the site. At a charge of +2, with one unpaired electron and 84% of the atoms' spin on one Ru, it has 6 O at 2.04 to 2.12 Å, where Li had 6 O at 2.04 to 2.28 Å, and lies 0.3 Å off the site. At a charge of +3, with two unpaired electrons and 82% of the atoms' spin on one Ru, it has 6 O at 1.97 to 2.04 Å, where Li had 6 O at 2.04 to 2.28 Å, and lies 0.3 Å off the site. At a charge of +4, with three unpaired electrons and 73% of the atoms' spin on one Ru, it has 6 O at 1.94 to 2.01 Å, where Li had 6 O at 2.04 to 2.28 Å. At a charge of 0 the defect has the localised electron. 70% of its orbital is on one Ru, with 11% on one O nearby. The Ru's 6 bonds to O, of 2.10 to 2.13 Å, change by between −0.01 and +0.24 Å.", "Of that relaxation, 0.38 eV is the correction for the cell's size, mostly for the ions' polarisation beyond it. The motion and its forces are only those within the cell. By the forces that set off that motion, the phonons' mean energy is 72 meV, and so the Huang–Rhys factor is 11. That makes the band 0.57 eV wide at half its height in the cold, and 0.61 eV at 300 K. The two states' parabolas cross 1.2 eV up, which is the classical barrier to capture without light. Any error in HSE06's gap passes into these energies. Stiff modes rule the phonons' mean energy, so the Huang–Rhys factor is a lower bound. This isn't the light of a transition within Ru's own d or f shells, which wasn't calculated. In our tests of an earlier version of this method in GaN, emission peaks were 0.15 to 0.9 eV too low, or 4 to 26% of its gap.", "Where Ru has a partly filled d or f shell, its levels are less sure, since r²SCAN misplaces such a shell. At a charge of +5 the correction for the cell's size is 2.1 eV. It takes the charge as a point, and hasn't been tested here at so high a charge, so what rests on that state is less sure than usual. The search stops at a charge of +5, though the defect may have more electrons to lose. So a level may be missing, and the formation energy too high where the Fermi level is low. Runs beyond it were made, but some didn't settle or moved atoms too far out for this cell.", "A form at a charge of +6, which couldn't be counted, may leave +5 unstable, so the energy and levels at +5 aren't settled.", "These numbers aren't settled, and are only for information. The charges that came out stable are +5, +4, +3, +2, +1, 0 and −1. With the Fermi level at the valence-band top, the formation energy came out at −10.24 eV at a charge of +5. Counted from the valence-band top, the runs put the level (+5/+4) at 0.57 eV and the level (0/−1) at 4.78 eV.", "O₂ is taken as no richer than at 1000 K and 1 bar, and all else is at 0 K. With the Fermi level less than 2.53 eV above the valence-band top its energy is below zero, so it would form until it had pushed the Fermi level back.", "The size correction reaches 2.1 eV in the first supercell, so the energy at a charge of +5 and +4 is less sure. The charge 0 is stable by only 0.10 eV, which is within this method's error, so it may not be stable at all. Its structure at a charge of +5 isn't described here, and may differ by bonds that are broken or made. In such a compound of Ta, HSE06's gap may be too wide as well as too narrow, and the levels' depths err with it. The edges' error also passes into the formation energies of charged states, and of those with a shallow or localised carrier.", "The chemical potentials rest on energies at 0 K in r²SCAN, by our DFT code, of the elements, the host and any competing phases, each relaxed within its symmetry and searched for lower magnetic states in small cells. Those phases were picked from lists of known and predicted crystals by earlier calculations and learned potentials' estimates, so one may have been missed. Unmeasured cells that seem to be only the host with a little of the guest weren't counted."], "on HSE06": ["Our DFT code then relaxed the perfect cell and nine of the defect's structures in HSE06, on the same lattice. The perfect cell's atoms moved by up to 0.02 Å, which gained 0.08 eV, and the defect's structures were given the same moves beforehand. The valence-band top and the gap of 5.43 eV are HSE06's by our DFT code for the crystal's own cell, whose atoms were relaxed likewise, but on a k-mesh and with its symmetry kept. That narrowed the gap by 0.01 eV.", "The study in r²SCAN has these doubts. A form at a charge of +6, which couldn't be counted, may leave +5 unstable, so the energy and levels at +5 aren't settled. The hybrid started only from its structures and what those became in the other hybrid, so a level beside a charge of +5 isn't settled here either.", "At each structure's end our DFT code searched for a lower electronic state, with the net spin free. The atoms were held in that search, so it can miss a state that is lower only once they have moved. For the states that count it found none more than 0.03 eV lower.", "At a charge of +5 the defect was also relaxed from the structure and spin that it has in DD-RSH-CAM, which gave no clearly lower state that it holds tightly.", "With r²SCAN, VASP also relaxed the states that are stable or nearly so in a larger supercell, of 190 atoms whose images lie 13.7 Å apart, and corrected them likewise. That changed their energies by +0.10 eV at +5, +0.01 eV at +4, −0.05 eV at +3, −0.04 eV at +2, −0.01 eV at +1, −0.02 eV at 0 and +0.01 eV at −1. HSE06 wasn't run in that cell, and its energies at those charges are given the same changes. Any other charge takes the change of the nearest one that was repeated without a trapped carrier, or of that one's earlier structure where the larger cell chose another. Where its own electron is spread and not trapped, that state takes the change of the one without it.", "As the Fermi level rises through the gap, the defect's charge seems to go from +5 to +4, then +3, then +2, then +1, then −1. (+5/+4) isn't settled, and came out 0.35 eV above the valence-band top and 5.07 eV below the conduction-band bottom. (+4/+3) lies 1.80 eV above the valence-band top and 3.63 eV below the conduction-band bottom. (+3/+2) lies 2.48 eV above the valence-band top and 2.95 eV below the conduction-band bottom. (+2/+1) lies 3.05 eV above the valence-band top and 2.38 eV below the conduction-band bottom. (+1/−1) lies 4.83 eV above the valence-band top and 0.60 eV below the conduction-band bottom. It takes more than one electron at once, but there the charge 0 lies 0.06 eV higher, so near that a negative U isn't shown.", "That study's energy at a charge of 0 isn't plain r²SCAN's, whose self-interaction tends to spread a carrier. The trapped electron's energy is taken from its orbital, as calculated in the same structure without that carrier. Not all of that study's levels are settled.", "At a charge of +2, with one unpaired electron and 81% of the atoms' spin on one Ru, it has 6 O at 2.00 to 2.12 Å, where Li had 6 O at 2.05 to 2.29 Å, and lies 0.3 Å off the site. At a charge of +3, with two unpaired electrons and 76% of the atoms' spin on one Ru, it has 6 O at 1.94 to 2.05 Å, where Li had 6 O at 2.05 to 2.29 Å, and lies 0.3 Å off the site. At a charge of +4, with three unpaired electrons and 68% of the atoms' spin on one Ru, it has 6 O at 1.91 to 1.98 Å, where Li had 6 O at 2.05 to 2.29 Å, and lies 0.3 Å off the site.", "The defect's own relaxation in HSE06 gained 0.14 eV at +5, 0.08 eV at +4, 0.08 eV at +3, 0.04 eV at +2, 0.03 eV at +1, 0.02 eV at 0 and 0.06 eV at −1. With self-interaction taken out, the study in r²SCAN traps an electron 0.87 eV from the conduction-band bottom, at a charge of 0. Methods can differ by half an eV or more on such a carrier, even on one structure.", "At a charge of +3 the defect can capture an electron from the conduction-band bottom, which frees 2.95 eV. The atoms then move, by 1.9 amu^½ Å in mass-weighted distance, and give 0.98 eV to phonons, so the emission peaks at 1.97 eV. Of that relaxation, 0.40 eV is the correction for the cell's size, mostly for the ions' polarisation beyond it. The motion and its forces are only those within the cell. By the forces that set off that motion, the phonons' mean energy is 76 meV, and so the Huang–Rhys factor is 13. That makes the band 0.64 eV wide at half its height in the cold, and 0.68 eV at 300 K. The two states' parabolas cross 0.98 eV up, which is the classical barrier to capture without light. Any error in HSE06's gap passes into these energies. Stiff modes rule the phonons' mean energy, so the Huang–Rhys factor is a lower bound. This isn't the light of a transition within Ru's own d or f shells, which wasn't calculated. This hybrid's light, as it's calculated here, wasn't checked against measurement.", "Where Ru has a partly filled d or f shell, its levels are less sure, since its starting structures and spins come from semilocal functionals, and a hybrid too can misplace such a shell. At a charge of +5 the correction for the cell's size is 1.0 eV. It takes the charge as a point, and hasn't been tested here at so high a charge, so what rests on that state is less sure than usual. The search stops at a charge of +5, though the defect may have more electrons to lose. So a level may be missing where the Fermi level is low. Runs beyond it were made, but some didn't settle or moved atoms too far out for this cell.", "In such a compound of Ta, HSE06's gap may be too wide as well as too narrow, and the levels' depths err with it."], "on DD-RSH-CAM": ["Our DFT code then relaxed the perfect cell and nine of the defect's structures in DD-RSH-CAM, on the same lattice. The perfect cell's atoms moved by up to 0.04 Å, which gained 0.30 eV, and the defect's structures were given the same moves beforehand. The valence-band top and the gap of 6.54 eV are DD-RSH-CAM's by our DFT code for the crystal's own cell, whose atoms were relaxed likewise, but on a k-mesh and with its symmetry kept. That narrowed the gap by 0.01 eV. DD-RSH-CAM's share of exact exchange falls from 100% at short range to 22% at long range, which is the inverse of the crystal's electronic permittivity, and is half way between at 0.3 Å. Where a band edge is made of d levels whose shell isn't full, DD-RSH-CAM's gap can be far too wide: by 1 to 3 eV in the monoxides from MnO to NiO (Liu et al., 2020, J. Phys.: Condens. Matter 32, 015502). In our tests it is 0.7 eV too wide in TiO₂, whose shell is empty, and in LiCoO₂, whose cobalt has no moment, it is 6.5 eV where HSE06 gives 4.2.", "The study in r²SCAN has these doubts. A form at a charge of +6, which couldn't be counted, may leave +5 unstable, so the energy and levels at +5 aren't settled. The hybrid started only from its structures and what those became in the other hybrid, so a level beside a charge of +5 isn't settled here either.", "At each structure's end our DFT code searched for a lower electronic state, with the net spin free. The atoms were held in that search, so it can miss a state that is lower only once they have moved. For the states that count it found none more than 0.03 eV lower.", "At a charge of +5 the defect was also relaxed from the structure and spin that it has in HSE06, which gave no clearly lower state that it holds tightly.", "With r²SCAN, VASP also relaxed the states that are stable or nearly so in a larger supercell, of 190 atoms whose images lie 13.7 Å apart, and corrected them likewise. That changed their energies by +0.10 eV at +5, +0.01 eV at +4, −0.05 eV at +3, −0.04 eV at +2, −0.01 eV at +1, −0.02 eV at 0 and +0.01 eV at −1. DD-RSH-CAM wasn't run in that cell, and its energies at those charges are given the same changes. Any other charge takes the change of the nearest one that was repeated without a trapped carrier, or of that one's earlier structure where the larger cell chose another. Where its own electron is spread and not trapped, that state takes the change of the one without it.", "As the Fermi level rises through the gap, the defect's charge seems to go from +5 to +4, then +3, then +2, then +1, then 0, then −1. (+5/+4) isn't settled, and came out 0.84 eV above the valence-band top and 5.70 eV below the conduction-band bottom. (+4/+3) lies 2.40 eV above the valence-band top and 4.14 eV below the conduction-band bottom. (+3/+2) lies 3.19 eV above the valence-band top and 3.36 eV below the conduction-band bottom. (+2/+1) lies 3.85 eV above the valence-band top and 2.69 eV below the conduction-band bottom. (+1/0) lies 5.71 eV above the valence-band top and 0.83 eV below the conduction-band bottom. (0/−1) lies 5.78 eV above the valence-band top and 0.76 eV below the conduction-band bottom.", "That study's energy at a charge of 0 isn't plain r²SCAN's, whose self-interaction tends to spread a carrier. The trapped electron's energy is taken from its orbital, as calculated in the same structure without that carrier. Not all of that study's levels are settled.", "At a charge of +2, with one unpaired electron and 84% of the atoms' spin on one Ru, it has 6 O at 2.00 to 2.13 Å, where Li had 6 O at 2.06 to 2.29 Å, and lies 0.3 Å off the site. At a charge of 0, with one unpaired electron and 78% of the atoms' spin on one Ru, it has 6 O at 2.11 to 2.43 Å, where Li had 6 O at 2.06 to 2.29 Å, and lies 0.4 Å off the site. At a charge of +3, with two unpaired electrons and 80% of the atoms' spin on one Ru, it has 6 O at 1.93 to 2.06 Å, where Li had 6 O at 2.06 to 2.29 Å, and lies 0.3 Å off the site.", "The defect's own relaxation in DD-RSH-CAM gained 0.46 eV at +5, 0.22 eV at +4, 0.17 eV at +3, 0.10 eV at +2, 0.07 eV at +1, 0.05 eV at 0 and 0.15 eV at −1. With self-interaction taken out, the study in r²SCAN traps an electron 0.87 eV from the conduction-band bottom, at a charge of 0. Methods can differ by half an eV or more on such a carrier, even on one structure.", "At a charge of +3 the defect can capture an electron from the conduction-band bottom, which frees 3.36 eV. The atoms then move, by 1.8 amu^½ Å in mass-weighted distance, and give 1.06 eV to phonons, so the emission peaks at 2.30 eV. Of that relaxation, 0.40 eV is the correction for the cell's size, mostly for the ions' polarisation beyond it. The motion and its forces are only those within the cell. By the forces that set off that motion, the phonons' mean energy is 79 meV, and so the Huang–Rhys factor is 13. That makes the band 0.68 eV wide at half its height in the cold, and 0.71 eV at 300 K. The two states' parabolas cross 1.2 eV up, which is the classical barrier to capture without light. Any error in DD-RSH-CAM's gap passes into these energies. Stiff modes rule the phonons' mean energy, so the Huang–Rhys factor is a lower bound. This isn't the light of a transition within Ru's own d or f shells, which wasn't calculated. This hybrid's light, as it's calculated here, wasn't checked against measurement.", "Where Ru has a partly filled d or f shell, its levels are less sure, since its starting structures and spins come from semilocal functionals, and a hybrid too can misplace such a shell. At a charge of +5 the correction for the cell's size is 1.1 eV. It takes the charge as a point, and hasn't been tested here at so high a charge, so what rests on that state is less sure than usual. The search stops at a charge of +5, though the defect may have more electrons to lose. So a level may be missing where the Fermi level is low. Runs beyond it were made, but some didn't settle or moved atoms too far out for this cell.", "The charge 0 is stable by only 0.04 eV, which is within this method's error, so it may not be stable at all.", "The search can miss holes that are trapped on separate anions, and the hybrid was given a further start for them only where its notes say so, on one choice of atoms. So a state with several holes may lie lower than any here, by some tenths of an eV or more, which would move or add levels on the valence band's side."]}, "run_times": ["HSE06 single point, with a search for lower states, in our DFT code, 2 runs (80 atoms): 482 to 2,910 s each on 8 vCPUs (AMD EPYC).", "HSE06 relaxation, with a search for lower states, in our DFT code, 10 runs (80 atoms): 239 to 6,209 s each on 8 vCPUs (AMD EPYC, Intel Xeon).", "HSE06 band edges of the host in our DFT code (10 atoms): 16 s on 16 vCPUs (AMD EPYC).", "HSE06 relaxation of the host's own cell in our DFT code (10 atoms): 72 s on 8 vCPUs (Intel Xeon).", "HSE06 band edges of the host in our DFT code (10 atoms): 183 s on 8 vCPUs (Intel Xeon).", "DD-RSH-CAM single point, with a search for lower states, in our DFT code, 2 runs (80 atoms): 613 to 3,948 s each on 8 vCPUs (AMD EPYC).", "DD-RSH-CAM relaxation, with a search for lower states, in our DFT code, 10 runs (80 atoms): 610 to 8,013 s each on 8 vCPUs (AMD EPYC, Intel Xeon).", "DD-RSH-CAM band edges of the host in our DFT code (10 atoms): 32 s on 16 vCPUs (AMD EPYC).", "DD-RSH-CAM relaxation of the host's own cell in our DFT code (10 atoms): 115 s on 8 vCPUs (AMD EPYC).", "DD-RSH-CAM band edges of the host in our DFT code (10 atoms): 120 s on 8 vCPUs (AMD EPYC).", "HSE06 single point of a reference in our DFT code, 2 runs (1 to 2 atoms): 10 to 45 s each on 8 vCPUs (AMD EPYC).", "r²SCAN single point, with a search for lower states, in our DFT code, 8 runs (80 atoms): 73 to 224 s each on 8 vCPUs (AMD EPYC, Intel Xeon).", "r²SCAN single point of a reference in our DFT code, 2 runs (1 to 2 atoms): 3 to 10 s each on 8 vCPUs (AMD EPYC).", "G₀W₀ of the host in our DFT code (10 atoms): 7 s on 16 vCPUs (AMD EPYC).", "G₀W₀ of a doped supercell in our DFT code (80 atoms): 75 s on 16 vCPUs (AMD EPYC)."]}